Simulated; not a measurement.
{"formula": "Ca5Ge3H", "space_group": "I4/mcm", "property": "shifts of the vibrations at Γ with pressure", "method": {"name": "harmonic modes at Γ, from force constants by displacements in r²SCAN, in cells with 2% less and more volume, with the shape and atoms relaxed, in the same magnetic order", "program": "The DFT code, with our own scripts for the modes and their slopes", "known_error": "In our only test on a metal, Sb, the slope was nearly twice the measured one, while in 14 insulators without moments, half of 62 measured slopes, all under 10 cm⁻¹ per GPa, were met within 0.4."}, "notes": ["A Grüneisen parameter is −d ln ν/d ln V, and a slope is that times the frequency over the bulk modulus, both at zero pressure and 0 K.", "In our tests, two codes' Grüneisen parameters differed by up to 0.15 for lines above 170 cm⁻¹, and mostly by up to 0.4 for those from 90 to 150, and none under 90 was compared. For a line near 90 cm⁻¹ that pressure softens fast, they were −5.9 and −4.4.", "In our tests on 20 non-magnetic metals in r²SCAN, 1.5 times the k-points along each axis changed the highest line's Grüneisen parameter by 3% or less in 18, and by 10 and 14% in the other two.", "The k-points can move a metal's low modes far: in our tests a denser mesh raised one by half in one metal, and made a large imaginary one real in another."], "caution": "Some of these results are doubtful; see the notes after them.", "values": {"highest_mode_slope_cm-1_per_GPa": 21.8, "highest_mode_gruneisen_parameter": 1.11, "least_gruneisen_parameter_of_modes_from_50_cm-1": 0.7, "modes": [{"frequency_cm-1": 60, "symmetry": "A1u", "allowed_in": "neither Raman nor infrared", "gruneisen_parameter": 1.5, "slope_cm-1_per_GPa": 2.0, "kinetic_energy_and_motion": "Ca 100%"}, {"frequency_cm-1": 75, "symmetry": "A2u", "allowed_in": "infrared", "gruneisen_parameter": 2.9, "slope_cm-1_per_GPa": 4.8, "kinetic_energy_and_motion": "Ca 56%, Ge 44%"}, {"frequency_cm-1": 91, "symmetry": "A2g", "allowed_in": "neither Raman nor infrared", "gruneisen_parameter": 1.7, "slope_cm-1_per_GPa": 3.4, "kinetic_energy_and_motion": "Ge 99%"}, {"frequency_cm-1": 97, "symmetry": "B1u", "allowed_in": "neither Raman nor infrared", "gruneisen_parameter": 0.8, "slope_cm-1_per_GPa": 1.7, "kinetic_energy_and_motion": "Ge 76%, Ca 24%"}, {"frequency_cm-1": 104, "symmetry": "Eu", "allowed_in": "infrared", "gruneisen_parameter": 1.6, "slope_cm-1_per_GPa": 3.6, "kinetic_energy_and_motion": "Ge 87%"}, {"frequency_cm-1": 113, "symmetry": "Eu", "allowed_in": "infrared", "gruneisen_parameter": 0.9, "slope_cm-1_per_GPa": 2.2, "kinetic_energy_and_motion": "Ge 75%, Ca 25%"}, {"frequency_cm-1": 113, "symmetry": "Eg", "allowed_in": "Raman", "gruneisen_parameter": 0.7, "slope_cm-1_per_GPa": 1.9, "kinetic_energy_and_motion": "Ca 50%, Ge 49%"}, {"frequency_cm-1": 117, "symmetry": "Eg", "allowed_in": "Raman", "gruneisen_parameter": 1.4, "slope_cm-1_per_GPa": 3.7, "kinetic_energy_and_motion": "Ge 95%"}, {"frequency_cm-1": 123, "symmetry": "B1g", "allowed_in": "Raman", "gruneisen_parameter": 1.2, "slope_cm-1_per_GPa": 3.2, "kinetic_energy_and_motion": "Ge 53%, Ca 47%"}, {"frequency_cm-1": 128, "symmetry": "A2u", "allowed_in": "infrared", "gruneisen_parameter": 0.9, "slope_cm-1_per_GPa": 2.7, "kinetic_energy_and_motion": "Ge 71%, Ca 29%"}, {"frequency_cm-1": 130, "symmetry": "Eu", "allowed_in": "infrared", "gruneisen_parameter": 1.6, "slope_cm-1_per_GPa": 4.6, "kinetic_energy_and_motion": "Ca 80%, Ge 20%"}, {"frequency_cm-1": 134, "symmetry": "A2g", "allowed_in": "neither Raman nor infrared", "gruneisen_parameter": 1.0, "slope_cm-1_per_GPa": 2.9, "kinetic_energy_and_motion": "Ge 82%, Ca 18%"}, {"frequency_cm-1": 134, "symmetry": "B2u", "allowed_in": "neither Raman nor infrared", "gruneisen_parameter": 1.6, "slope_cm-1_per_GPa": 4.8, "kinetic_energy_and_motion": "Ca 100%"}, {"frequency_cm-1": 136, "symmetry": "Eg", "allowed_in": "Raman", "gruneisen_parameter": 1.4, "slope_cm-1_per_GPa": 4.3, "kinetic_energy_and_motion": "Ca 73%, Ge 27%"}, {"frequency_cm-1": 142, "symmetry": "B2g", "allowed_in": "Raman", "gruneisen_parameter": 1.0, "slope_cm-1_per_GPa": 3.1, "kinetic_energy_and_motion": "Ca 90%"}, {"frequency_cm-1": 144, "symmetry": "B1g", "allowed_in": "Raman", "gruneisen_parameter": 1.6, "slope_cm-1_per_GPa": 5.0, "kinetic_energy_and_motion": "Ca 53%, Ge 47%"}, {"frequency_cm-1": 149, "symmetry": "Eu", "allowed_in": "infrared", "gruneisen_parameter": 1.4, "slope_cm-1_per_GPa": 4.5, "kinetic_energy_and_motion": "Ca 91%"}, {"frequency_cm-1": 155, "symmetry": "Eg", "allowed_in": "Raman", "gruneisen_parameter": 1.7, "slope_cm-1_per_GPa": 5.9, "kinetic_energy_and_motion": "Ca 71%, Ge 29%"}, {"frequency_cm-1": 156, "symmetry": "Eu", "allowed_in": "infrared", "gruneisen_parameter": 1.9, "slope_cm-1_per_GPa": 6.4, "kinetic_energy_and_motion": "Ca 63%, Ge 37%"}, {"frequency_cm-1": 157, "symmetry": "A2g", "allowed_in": "neither Raman nor infrared", "gruneisen_parameter": 1.8, "slope_cm-1_per_GPa": 6.3, "kinetic_energy_and_motion": "Ca 82%, Ge 18%"}, {"frequency_cm-1": 160, "symmetry": "B2g", "allowed_in": "Raman", "gruneisen_parameter": 1.6, "slope_cm-1_per_GPa": 5.5, "kinetic_energy_and_motion": "Ca 58%, Ge 42%"}, {"frequency_cm-1": 162, "symmetry": "A2u", "allowed_in": "infrared", "gruneisen_parameter": 0.8, "slope_cm-1_per_GPa": 3.0, "kinetic_energy_and_motion": "Ca 96%"}, {"frequency_cm-1": 175, "symmetry": "A1g", "allowed_in": "Raman", "gruneisen_parameter": 0.8, "slope_cm-1_per_GPa": 3.1, "kinetic_energy_and_motion": "Ca 81%, Ge 19%"}, {"frequency_cm-1": 176, "symmetry": "B1u", "allowed_in": "neither Raman nor infrared", "gruneisen_parameter": 1.32, "slope_cm-1_per_GPa": 5.1, "kinetic_energy_and_motion": "Ca 76%, Ge 24%"}, {"frequency_cm-1": 179, "symmetry": "A2u", "allowed_in": "infrared", "gruneisen_parameter": 1.39, "slope_cm-1_per_GPa": 5.5, "kinetic_energy_and_motion": "Ca 70%, Ge 30%"}, {"frequency_cm-1": 189, "symmetry": "A1u", "allowed_in": "neither Raman nor infrared", "gruneisen_parameter": 1.28, "slope_cm-1_per_GPa": 5.3, "kinetic_energy_and_motion": "Ca 100%"}, {"frequency_cm-1": 195, "symmetry": "Eg", "allowed_in": "Raman", "gruneisen_parameter": 1.41, "slope_cm-1_per_GPa": 6.1, "kinetic_energy_and_motion": "Ca 100%"}, {"frequency_cm-1": 206, "symmetry": "A1g", "allowed_in": "Raman", "gruneisen_parameter": 1.23, "slope_cm-1_per_GPa": 5.6, "kinetic_energy_and_motion": "Ca 54%, Ge 46%"}, {"frequency_cm-1": 207, "symmetry": "Eu", "allowed_in": "infrared", "gruneisen_parameter": 1.54, "slope_cm-1_per_GPa": 7.0, "kinetic_energy_and_motion": "Ca 83%, Ge 17%"}, {"frequency_cm-1": 208, "symmetry": "Eu", "allowed_in": "infrared", "gruneisen_parameter": 1.37, "slope_cm-1_per_GPa": 6.3, "kinetic_energy_and_motion": "Ca 97%"}, {"frequency_cm-1": 215, "symmetry": "B1u", "allowed_in": "neither Raman nor infrared", "gruneisen_parameter": 1.16, "slope_cm-1_per_GPa": 5.5, "kinetic_energy_and_motion": "Ca 99%"}, {"frequency_cm-1": 230, "symmetry": "B2g", "allowed_in": "Raman", "gruneisen_parameter": 1.24, "slope_cm-1_per_GPa": 6.3, "kinetic_energy_and_motion": "Ca 51%, Ge 49%"}, {"frequency_cm-1": 238, "symmetry": "A1g", "allowed_in": "Raman", "gruneisen_parameter": 1.06, "slope_cm-1_per_GPa": 5.5, "kinetic_energy_and_motion": "Ca 65%, Ge 35%"}, {"frequency_cm-1": 815, "symmetry": "Eu", "allowed_in": "infrared", "gruneisen_parameter": 1.02, "slope_cm-1_per_GPa": 18.3, "kinetic_energy_and_motion": "H 99%; stretches Ca–H"}, {"frequency_cm-1": 816, "symmetry": "Eg", "allowed_in": "Raman", "gruneisen_parameter": 1.02, "slope_cm-1_per_GPa": 18.4, "kinetic_energy_and_motion": "H 99%; stretches Ca–H"}, {"frequency_cm-1": 880, "symmetry": "A2u", "allowed_in": "infrared", "gruneisen_parameter": 1.13, "slope_cm-1_per_GPa": 22.0, "kinetic_energy_and_motion": "H 99%; stretches Ca–H"}, {"frequency_cm-1": 893, "symmetry": "B2g", "allowed_in": "Raman", "gruneisen_parameter": 1.11, "slope_cm-1_per_GPa": 21.8, "kinetic_energy_and_motion": "H 99%; stretches Ca–H"}], "bulk_modulus_GPa": 45, "percent_change_of_axes_for_1_percent_of_volume": {"a": 0.3, "c": 0.41}}, "structure": {"cell": {"a": 7.691, "c": 14.551}, "sites": [["Ca", "4c", 0, 0, 0], ["Ca", "16l", 0.1667, 0.6667, 0.1498], ["Ge", "4a", 0, 0, 0.25], ["Ge", "8h", 0.3839, 0.8839, 0], ["H", "4b", 0, 0.5, 0.25]], "relaxed_in": "r²SCAN", "starting_structure": "a calculated one from the Materials Project"}, "ground_state": {"method": "r²SCAN", "program": "dft", "energy_above_hull_meV_per_atom": 0, "magnetic_order": "ferromagnetic"}, "notes_on_the_results": {"notes": ["If it's really a metal, free electrons largely hide the infrared lines.", "A separate calculation of its harmonic spectrum, by frozen waves, found no imaginary mode at its own wavevectors.", "The remaining notes are on the crystal's structure and ground state.", "DFT often gives a metal weak moments that the real one lacks, so this one's may not be real."]}, "run_times": {"this_property": ["r²SCAN relaxation in a fixed cell, 7 runs (18 atoms, 200 k-points, spin-polarised): from 24 s (2 steps) to 36 s (3 steps) on 16 vCPUs (AMD EPYC), summing to 3.4 min.", "r²SCAN finite-difference Γ-point phonons with their ground state, 3 runs (18 atoms, 200 k-points, spin-polarised): 17 to 26 min each on 16 vCPUs (Intel Xeon), summing to 60 min.", "Together these used 17 vCPU-hours."]}}